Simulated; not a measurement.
{"formula": "C20H19F", "space_group": "P-1", "property": "Bader charges", "method": {"name": "r²SCAN+rVV10, with Bader's analysis of the density", "program": "our DFT code", "known_error": "In our tests on over 100 crystals, our DFT code's and VASP's mean charges of an element differed by 0.01 e in the median, and by about 0.3 e at most, in perchlorates, where our DFT code's match a calculation with all the electrons."}, "notes": ["Sites are numbered by element in the order of the structure's list, and are given only where an element's atoms differ by 0.05 e or more.", "A Bader charge is not an oxidation state: in a salt it's usually smaller, and in an alloy it also counts how the atoms share the space.", "Our own script averages the atoms' charges, and gives any maximum of the density on a bond between two like atoms of a non-metal or metalloid to those atoms.", "The remaining notes are on the crystal's structure and ground state.", "In a crystal of molecules, the gap in r²SCAN+rVV10 was typically 35 to 45% narrower than by G₀W₀ in our tests."], "values": {"mean_charges_e": {"C": 0.01, "H": 0.03, "F": -0.7}, "charges_of_unlike_sites_e": {"C1": -0.04, "C2": -0.05, "C3": -0.02, "C4": 0.07, "C5": -0.04, "C6": 0.4, "C7": 0.02, "C8": 0.0, "C9": -0.02, "C10": -0.02, "C11": -0.04, "C12": -0.01, "C13": -0.01, "C14": -0.03, "C15": -0.02, "C16": 0.02, "C17": 0.03, "C18": -0.09, "C19": 0.03, "C20": 0.02, "H1": 0.03, "H2": 0.05, "H3": 0.04, "H4": 0.03, "H5": 0.02, "H6": 0.08, "H7": 0.02, "H8": 0.03, "H9": 0.0, "H10": 0.01, "H11": 0.05, "H12": 0.01, "H13": 0.06, "H14": -0.01, "H15": 0.04, "H16": -0.01, "H17": 0.0, "H18": 0.02, "H19": 0.02}, "mean_basin_volumes_Å3": {"C": 9.8, "H": 6.6, "F": 15.3}}, "structure": {"cell": {"a": 7.454, "b": 9.104, "c": 10.884, "alpha": 97.56, "beta": 110.26, "gamma": 93.31}, "sites": [["C", "2i", 0.0427, 0.2945, 0.4587], ["C", "2i", 0.046, 0.1912, 0.354], ["C", "2i", 0.0898, 0.934, 0.6969], ["C", "2i", 0.0933, 0.0402, 0.8157], ["C", "2i", 0.0966, 0.7279, 0.4852], ["C", "2i", 0.1233, 0.3177, 0.8761], ["C", "2i", 0.1809, 0.1939, 0.8178], ["C", "2i", 0.1991, 0.4613, 0.8849], ["C", "2i", 0.2019, 0.9815, 0.9449], ["C", "2i", 0.2323, 0.9553, 0.6426], ["C", "2i", 0.2324, 0.8519, 0.5354], ["C", "2i", 0.3251, 0.2183, 0.7648], ["C", "2i", 0.3405, 0.4862, 0.8306], ["C", "2i", 0.3825, 0.0834, 0.7028], ["C", "2i", 0.4028, 0.3655, 0.7681], ["C", "2i", 0.4167, 0.6465, 0.8413], ["C", "2i", 0.4193, 0.3333, 0.21], ["C", "2i", 0.4373, 0.9294, 0.2941], ["C", "2i", 0.4579, 0.4455, 0.3348], ["C", "2i", 0.4584, 0.6027, 0.3014], ["H", "2i", 0.0546, 0.9531, 0.1887], ["H", "2i", 0.0968, 0.6493, 0.4011], ["H", "2i", 0.1489, 0.3915, 0.4983], ["H", "2i", 0.1536, 0.2079, 0.3093], ["H", "2i", 0.1338, 0.8724, 0.9457], ["H", "2i", 0.1494, 0.5533, 0.9336], ["H", "2i", 0.2027, 0.0582, 0.0312], ["H", "2i", 0.2969, 0.7036, 0.7851], ["H", "2i", 0.2825, 0.3503, 0.1357], ["H", "2i", 0.3506, 0.9703, 0.9536], ["H", "2i", 0.3391, 0.8703, 0.4904], ["H", "2i", 0.3112, 0.6162, 0.2386], ["H", "2i", 0.3217, 0.8408, 0.2454], ["H", "2i", 0.3489, 0.4277, 0.3791], ["H", "2i", 0.4008, 0.0321, 0.3374], ["H", "2i", 0.4059, 0.2188, 0.2285], ["H", "2i", 0.4033, 0.5685, 0.5913], ["H", "2i", 0.4602, 0.6999, 0.9451], ["H", "2i", 0.4935, 0.6855, 0.3911], ["F", "2i", 0.0158, 0.7046, 0.0713]], "relaxed_in": "r²SCAN+rVV10", "starting_structure": "a measured one from the Crystallography Open Database"}, "ground_state": {"method": "r²SCAN+rVV10", "program": "our DFT code", "energy_above_hull_meV_per_atom": 137, "magnetic_order": "none"}, "notes_on_the_results": {"notes": ["The remaining notes are on the crystal's structure and ground state.", "Its volume ends 8% smaller than in the measured structure from which it began. The calculation leaves out thermal and zero-point expansion."]}, "run_times": {"this_property": ["Our DFT code, r²SCAN+rVV10 single point with Bader charges (80 atoms, 60 k-points): 43 s on 16 vCPUs (AMD EPYC)."]}}